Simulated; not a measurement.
{"formula": "MgHg2Te3", "space_group": "Cc", "property": "Seebeck coefficient against doping and temperature", "of": {"carriers": "holes"}, "method": {"name": "Boltzmann equation at a constant relaxation time, on r²SCAN's bands with spin–orbit coupling and without rVV10", "program": "The DFT code and BoltzTraP2 26.3.1", "known_error": "In our tests on 18 doped crystals with gaps under 1 eV in r²SCAN, it missed 76 measured coefficients by 24 μV/K in the median, and nine in ten by under 100."}, "notes": ["BoltzTraP2 interpolated the bands from 342 k-points that symmetry leaves distinct, and misses further points near the edges by about 1 meV.", "The undoped values hang on the gap, and the coefficient above all on the assumption that electrons and holes have the same relaxation time. At 300 K they hold only for a perfect crystal, since a real one's defects can outnumber so few carriers. At 300 K the coefficient can be tens of μV/K off, since the sums count no state over 18 kT from the Fermi level.", "Each mass is that of one parabolic band with as many holes and the same conductivity or Seebeck coefficient. Those are of the holes alone, and count the undoped crystal's own among them.", "The values without an axis are for grains of all orientations side by side. In so low a symmetry the axes are the conductivity's principal ones, which are found anew at each doping and temperature.", "While one sign of carrier conducts, the coefficient depends on how the relaxation time changes with energy, and not on its length. The second set of values has scattering in proportion to the density of states, which in doped crystals missed measurements by more, nearly always falling short, and sometimes had the wrong sign.", "The highest power factor is sought among the dopings of 10¹⁷ to 10²¹ per cm³ that give the coefficient the carriers' own sign, and leave the Fermi level within 0.5 eV of the gap.", "Doping only moves the Fermi level in the static crystal's bands, which is crude at 10²¹ per cm³. Phonon drag and polarons are left out, and whether the crystal can be so doped or so heated isn't calculated.", "The remaining notes are on the crystal's structure and ground state.", "The ground state's two gaps alone don't show whether spin–orbit coupling has inverted the bands.", "Without spin–orbit coupling, a narrow gap in r²SCAN+rVV10 of a compound of Sb, Te, Hg or Tl can be too wide as well as too narrow.", "With spin–orbit coupling a gap in r²SCAN+rVV10 is usually too narrow, unless the bands are inverted, so it needn't be nearer the real one than the gap without."], "caution": "Some of these results are doubtful; see the notes after them.", "structure": {"cell": {"a": 7.952, "b": 13.764, "c": 7.976, "beta": 109.63}, "sites": [["Mg", "4a", 0, 0.0832, 0], ["Hg", "4a", 0.0017, 0.4171, 1.0021], ["Hg", "4a", 0.0029, 0.2491, 0.504], ["Te", "4a", 0.3723, 0.0841, 0.1258], ["Te", "4a", 0.3799, 0.252, 0.6274], ["Te", "4a", 0.3798, 0.4196, 0.1303]], "relaxed_in": "r²SCAN+rVV10", "starting_structure": "a calculated one from the Open Quantum Materials Database"}, "values": {"net_doping_per_cm3": [1e+18, 1e+19, 1e+20, 1e+21], "seebeck_coefficient_microvolt_per_K": {"300 K": [470, 276, 110, 31], "600 K": [483, 368, 184, 59], "900 K": [-67, 377, 235, 84]}, "seebeck_coefficient_with_scattering_by_density_of_states_microvolt_per_K": {"300 K": [409, 220, 71, 4], "600 K": [-300, 276, 130, 13], "900 K": [-271, -188, 156, 28]}, "seebeck_coefficient_by_axis_microvolt_per_K": {"best conducting": {"300 K": [462, 270, 108, 33], "600 K": [481, 365, 183, 67], "900 K": [-68, 376, 239, 95]}, "second": {"300 K": [473, 278, 110, 32], "600 K": [486, 371, 186, 58], "900 K": [-61, 381, 235, 82]}, "third": {"300 K": [476, 281, 111, 27], "600 K": [483, 369, 184, 50], "900 K": [-72, 373, 231, 74]}}, "conductivity_over_relaxation_time_1e18_per_ohm_m_s": {"300 K": [0.049, 0.49, 4.6, 36], "600 K": [0.05, 0.46, 4.4, 35], "900 K": [0.21, 0.45, 4.1, 32]}, "conductivity_over_relaxation_time_by_axis_1e18_per_ohm_m_s": {"best conducting": {"300 K": [0.053, 0.52, 4.8, 38], "600 K": [0.052, 0.47, 4.5, 37], "900 K": [0.22, 0.46, 4.2, 36]}, "second": {"300 K": [0.048, 0.48, 4.7, 37], "600 K": [0.05, 0.46, 4.4, 35], "900 K": [0.21, 0.46, 4.2, 33]}, "third": {"300 K": [0.045, 0.46, 4.5, 34], "600 K": [0.047, 0.43, 4.2, 31], "900 K": [0.2, 0.42, 3.9, 29]}}, "undoped_seebeck_coefficient_microvolt_per_K": {"300 K": -594, "600 K": -286, "900 K": -188}, "undoped_seebeck_coefficient_with_scattering_by_density_of_states_microvolt_per_K": {"300 K": -744, "600 K": -360, "900 K": -235}, "undoped_seebeck_coefficient_by_axis_microvolt_per_K": {"best conducting": {"300 K": -584, "600 K": -285, "900 K": -189}, "second": {"300 K": -596, "600 K": -285, "900 K": -184}, "third": {"300 K": -603, "600 K": -289, "900 K": -190}}, "undoped_conductivity_over_relaxation_time_1e18_per_ohm_m_s": {"300 K": 0.00016, "600 K": 0.037, "900 K": 0.28}, "undoped_conductivity_over_relaxation_time_by_axis_1e18_per_ohm_m_s": {"best conducting": {"300 K": 0.00017, "600 K": 0.038, "900 K": 0.28}, "second": {"300 K": 0.00016, "600 K": 0.037, "900 K": 0.28}, "third": {"300 K": 0.00016, "600 K": 0.036, "900 K": 0.27}}, "undoped_carriers_of_each_sign_per_cm3": {"300 K": 370000000000000.0, "600 K": 1e+17, "900 K": 9.1e+17}, "fermi_level_below_the_valence_band_top_eV": {"300 K": [-0.07, -0.01, 0.09, 0.35], "600 K": [-0.21, -0.09, 0.06, 0.34], "900 K": [-0.33, -0.18, 0.01, 0.32]}, "conductivity_mass_in_electron_masses": {"300 K": [0.58, 0.58, 0.61, 0.78], "600 K": [0.62, 0.62, 0.64, 0.82], "900 K": [0.67, 0.67, 0.69, 0.87]}, "seebeck_mass_in_electron_masses": {"300 K": [0.83, 0.84, 0.87, 1.0], "600 K": [0.88, 0.88, 0.9, 1.0], "900 K": [0.92, 0.92, 0.93, 0.98]}, "highest_power_factor_over_relaxation_time_1e10_W_per_m_K2_s": {"300 K": 5.7, "600 K": 16, "900 K": 28}, "doping_at_that_power_factor_per_cm3": {"300 K": 7e+19, "600 K": 2e+20, "900 K": 4e+20}, "seebeck_coefficient_at_that_power_factor_microvolt_per_K": {"300 K": 130, "600 K": 128, "900 K": 142}, "gap_of_these_bands_eV": 0.46}, "ground_state": {"method": "r²SCAN+rVV10", "program": "dft", "energy_above_hull_meV_per_atom": 13, "magnetic_order": "none"}, "notes_on_the_results": {"notes": ["The undoped crystal's own electrons and holes change the coefficient by 10 μV/K or more up to 10¹⁸ per cm³ at 600 K and up to 10¹⁹ at 900 K, and the second set's often at heavier doping and lower temperature too. Those values, of which some even have their sign reversed, hang on the gap, and on giving electrons and holes the same relaxation time. r²SCAN usually makes a gap too narrow. HSE06 gives these bands a gap of 0.77 eV.", "The bands have a gap of 0.46 eV, against a gap of 0.70 eV without spin–orbit coupling.", "Within 0.3 eV of their top, the valence bands have maxima at Γ (one valley, shared by 2 bands)."]}, "run_times": {"this_property": ["r²SCAN single point, 2 runs (12 atoms): 11 s (3×3×3 k-mesh) and 1.9 min (96 k-points) on 4 vCPUs (AMD EPYC).", "r²SCAN single point with band energies, 2 runs (12 atoms, 63 k-points): 37 s (bands at 5 k-points) and 87 s (bands at 84 k-points) on 4 vCPUs (Intel Xeon 6975P-C).", "r²SCAN+SOC single point with band energies, 4 runs (12 atoms, 60 k-points): from 55 s (bands at 32 k-points) to 4.1 min (bands at 190 k-points) on 16 vCPUs (AMD EPYC), summing to 7.7 min.", "BoltzTraP2, band interpolation and Boltzmann transport (12 atoms, 14 bands, 342 irreducible k-points): 13 s on 4 vCPUs (AMD EPYC).", "BoltzTraP2, band interpolation and search for valleys (12 atoms, 14 bands, 342 irreducible k-points): 9 s on 4 vCPUs (AMD EPYC).", "Together these used 2.4 vCPU-hours."]}}